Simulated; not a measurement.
{"formula": "SrHgCl6", "space_group": "P-1", "property": "effective masses", "method": {"name": "r²SCAN+rVV10 without spin–orbit coupling or phonons, as the bare bands' conductivity masses, averaged over each edge's carriers at 300 K", "program": "The DFT code and BoltzTraP2 26.3.1"}, "notes": ["A carrier's mass is the harmonic mean over directions.", "The distance to the next band is the least at one k-point, among the states within 0.1 eV of the edge.", "Spin–orbit coupling on its heavy atoms can change the masses markedly.", "Coordinates of k are in the reciprocal axes of the conventional cell.", "The remaining notes are on the crystal's structure and ground state.", "The gap of a halide in r²SCAN+rVV10 is typically 25 to 35% too narrow, by our tests."], "caution": "Some of these results are doubtful; see the notes after them.", "values": {"electron_mass_mₑ": 8.7, "electron_masses_by_direction_mₑ": {"at 11° from c": 5.5, "at 8° from [110]": 7.7, "at 25° from [1−10]": 30}, "electron_density_of_states_mass_mₑ": 8.0, "effective_density_of_conduction_states_at_300_K_per_cm3": 5.6e+20, "conduction_bottom_at": "near k = (−0.02, 0.04, 0.34)", "distance_to_the_next_conduction_band_eV": 1.19, "hole_mass_mₑ": 1.6, "hole_masses_by_direction_mₑ": {"at 10° from c": 0.7, "at 18° from [110]": 2.7, "at 20° from [1−10]": 9.6}, "hole_density_of_states_mass_mₑ": 2.9, "effective_density_of_valence_states_at_300_K_per_cm3": 1.2e+20, "valence_top_at": "zone-boundary point k = (0, 0.5, 0.5)", "distance_to_the_next_valence_band_eV": 0.22}, "structure": {"cell": {"a": 4.214, "b": 6.032, "c": 9.403, "alpha": 70.83, "beta": 90.84, "gamma": 87.58}, "sites": [["Sr", "1a", 0, 0, 0], ["Hg", "1f", 0.5, 0, 0.5], ["Cl", "2i", 0.0507, 0.5562, 0.8817], ["Cl", "2i", 0.1472, 0.6925, 0.5803], ["Cl", "2i", 0.508, 0.9085, 0.2128]], "relaxed_in": "r²SCAN+rVV10", "starting_structure": "a calculated one from the Alexandria database"}, "ground_state": {"method": "r²SCAN+rVV10", "program": "dft", "energy_above_hull_meV_per_atom": 94, "magnetic_order": "none"}, "notes_on_the_results": {"notes": ["The remaining notes are on the crystal's structure and ground state.", "Started from a learned potential's guess instead, DFT relaxes the crystal into another form, with space group P2/m and 29.27 Å³ per atom, which is 22 meV per atom lower, and which the energy above the hull doesn't count."], "on_the_method": {"known_error": "We have no test on bands as narrow as its electrons', whose masses depend strongly on the functional, and whose real carriers often hop as small polarons, while in our tests the holes' masses of nine semiconductors were 13% off HSE06's."}}, "run_times": {"this_property": ["r²SCAN+rVV10 single point with band energies, 5 runs (8 atoms, 48 k-points): from 8 s (bands at 293 k-points) to 17 s (bands at 320 k-points) on 16 vCPUs (Intel Xeon), summing to 67 s.", "r²SCAN+rVV10 single point with band energies (8 atoms, 48 k-points, bands at 1 k-point): 7 s on 4 vCPUs (Intel Xeon).", "BoltzTraP2, band interpolation and Boltzmann transport (8 atoms, 4 bands, 640 irreducible k-points): 11 s on 4 vCPUs (AMD EPYC).", "Together these used 19 vCPU-minutes."]}}